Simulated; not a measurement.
{"formula": "SrSb2", "space_group": "P2_1/m", "property": "orbital make-up of the electronic states", "method": {"name": "r²SCAN+rVV10, with Löwdin's projections of the states", "program": "our DFT code", "known_error": "In our tests on 61 crystals, our DFT code and VASP agreed within 0.05 eV on a centre and 1 point on a share nine times in ten, but another choice of orbitals often changes a share by 10 to 60% of itself, and typically moves a centre by 0.1 eV, or by 0.3 for an early metal's d and 0.7 for a metal's p."}, "notes": ["Our DFT code projects the states on free atoms' orbitals, made orthogonal by Löwdin's method, and our own script averages over energy, so counts and shares are approximate.", "A shell's centre is the mean energy of the middle 80% of its filled states, over all its element's atoms, and its marks are the means around their 10% and 90% points. Its count includes its share of the bonds, so a formally empty shell has one too.", "Energies are from the Fermi level, and states are counted down to −17 eV. A shell may have gaps between its marks, so its centre is a mean and needn't be a level. Weight in a distant band can pull a mark far out, and the centre too.", "Densities of states are of both spins, and are converged to about 5%, except beside narrow peaks and in dips. Those at the Fermi level are averaged over about 0.1 eV, so beside a steep edge they take in its tail.", "The rest of the states lies in shells that aren't named, such as most elements' outer s, or in no orbital, as between the atoms. Most metals' empty p shells aren't projected on, so their neighbours' counts and shares take in part of that weight.", "The empty d shell of Sr is projected on for the shares, and not for the counts.", "The d shell of Sr is wide enough to take in part of the neighbours' states, so its weight at the Fermi level can be too high.", "These states are calculated without spin–orbit coupling, which would split Sb 5p."], "caution": "The crystal's structure or ground state is in some doubt; see the notes after the results.", "structure": {"cell": {"a": 4.907, "b": 4.296, "c": 9.225, "beta": 100.89}, "sites": [["Sr", "2e", 0.1014, 0.25, 0.2143], ["Sb", "2e", 0.4372, 0.25, 0.8908], ["Sb", "2e", 0.6883, 0.25, 0.4808]], "relaxed_in": "r²SCAN+rVV10", "starting_structure": "a calculated one from the Materials Project"}, "values": {"filled_shells": {"Sb 5s": {"electrons_per_atom": 1.8, "centre_eV": -9.56, "lower_mark_eV": -11.5, "upper_mark_eV": -5.6}, "Sb 5p": {"electrons_per_atom": 3.8, "centre_eV": -2.91, "lower_mark_eV": -5.9, "upper_mark_eV": -1.2}}, "states_at_the_fermi_level_per_eV_per_atom": 0.031, "mean_states_per_eV_per_atom_in_ranges_from_the_fermi_level": {"−1.5 to 0 eV": 0.31, "−0.3 to 0 eV": 0.063, "0 to 0.3 eV": 0.16, "0 to 1.5 eV": 0.56}, "shares_at_the_fermi_level_percent": {"Sb 5p": 67, "Sr 4d": 19, "Sb 5s": 8, "the rest": 6}, "states_at_the_fermi_level_per_eV_per_atom_of_its_element": {"Sr 4d": 0.017, "Sb 5s": 0.004, "Sb 5p": 0.032}}, "ground_state": {"method": "r²SCAN+rVV10", "program": "our DFT code", "energy_above_hull_meV_per_atom": 0, "magnetic_order": "none"}, "notes_on_the_results": {"notes": ["Within 1.5 eV of the Fermi level the density of states, per eV and atom and averaged over about 0.1 eV, is highest (0.76) at +1.10 eV. Within 1.5 eV of the Fermi level it is lowest (0.016) at −0.05 eV.", "The remaining notes are on the crystal's structure and ground state.", "Learned potentials relaxed some other structures of this formula and put them higher, and DFT didn't calculate them, so one may still be lower.", "The ground state's bands, in r²SCAN+rVV10, touch or overlap only slightly, and that functional can close a real gap."]}, "run_times": {"this_property": ["Our DFT code, r²SCAN+rVV10 single point with density of states, 2 runs (6 atoms, 168 k-points, 1,680-point k-mesh for the density of states): 20 s each on 16 vCPUs (AMD EPYC).", "Of these, the runs added for the analysis of the shells used 5.3 vCPU-minutes.", "Of these, the runs added for the analysis of the Fermi level used 5.3 vCPU-minutes."]}}